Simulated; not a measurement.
{"formula": "CdI2", "space_group": "P3m1", "property": "electric field gradients and quadrupole couplings", "method": {"name": "r²SCAN+rVV10", "program": "dft", "known_error": "In our tests on 74 crystals, 83 quadrupole couplings of various elements lay typically 10% from the measured ones, and within 25% four times in five, though small ones can be far off."}, "notes": ["The gradients are for atoms at rest. Vzz is the tensor's principal value of largest size. A coupling is the size of eQVzz/h, for the isotope's tabulated quadrupole moment Q (Stone, IAEA, INDC(NDS)-0833, 2021). A site's number counts its element's sites in the structure's order.", "Spin–orbit coupling is left out, which can move the gradients at and beside I. In our tests it moved some heavy elements' by next to nothing, and Bi's in Bi₂Se₃ by over half.", "The remaining notes are on the crystal's structure and ground state.", "The gap of a halide in r²SCAN+rVV10 is typically 25 to 35% too narrow, by our tests.", "With spin–orbit coupling a gap in r²SCAN+rVV10 is usually too narrow, so it needn't be nearer the real one than the gap without."], "values": {"sites": {"Cd1": {"Vzz_1e21_V_per_m2": -0.007, "asymmetry": 0.0}, "Cd2": {"Vzz_1e21_V_per_m2": 0.005, "asymmetry": 0.0}, "Cd3": {"Vzz_1e21_V_per_m2": 0.0}, "I1": {"Vzz_1e21_V_per_m2": -4.93, "asymmetry": 0.0, "Vzz_axis": "along c", "isotope": "127I", "quadrupole_coupling_size_MHz": 82.0, "highest_NQR_line_MHz": 24.6}, "I2": {"Vzz_1e21_V_per_m2": -4.96, "asymmetry": 0.0, "Vzz_axis": "along c", "isotope": "127I", "quadrupole_coupling_size_MHz": 82.5, "highest_NQR_line_MHz": 24.8}, "I3": {"Vzz_1e21_V_per_m2": -4.87, "asymmetry": 0.0, "Vzz_axis": "along c", "isotope": "127I", "quadrupole_coupling_size_MHz": 81.1, "highest_NQR_line_MHz": 24.3}, "I4": {"Vzz_1e21_V_per_m2": -4.83, "asymmetry": 0.0, "Vzz_axis": "along c", "isotope": "127I", "quadrupole_coupling_size_MHz": 80.3, "highest_NQR_line_MHz": 24.1}, "I5": {"Vzz_1e21_V_per_m2": -5.23, "asymmetry": 0.0, "Vzz_axis": "along c", "isotope": "127I", "quadrupole_coupling_size_MHz": 87.0, "highest_NQR_line_MHz": 26.1}, "I6": {"Vzz_1e21_V_per_m2": -5.15, "asymmetry": 0.0, "Vzz_axis": "along c", "isotope": "127I", "quadrupole_coupling_size_MHz": 85.6, "highest_NQR_line_MHz": 25.7}}}, "structure": {"cell": {"a": 4.247, "c": 20.684}, "sites": [["Cd", "1a", 0, 0, 0], ["Cd", "1a", 0, 0, 0.3334], ["Cd", "1b", "1/3", "2/3", 0.6666], ["I", "1a", 0, 0, 0.5835], ["I", "1b", "1/3", "2/3", 0.2503], ["I", "1b", "1/3", "2/3", 0.9169], ["I", "1c", "2/3", "1/3", 0.0832], ["I", "1c", "2/3", "1/3", 0.4165], ["I", "1c", "2/3", "1/3", 0.7498]], "relaxed_in": "r²SCAN+rVV10", "starting_structure": "a calculated one from the Materials Project"}, "ground_state": {"method": "r²SCAN+rVV10", "program": "dft", "energy_above_hull_meV_per_atom": 0, "magnetic_order": "none"}, "notes_on_the_results": {"notes": ["By Löwdin's projections, I2's p orbital along the axis of Vzz holds 1.87 electrons, and the two across it 1.84 each on average; I5's p orbital along the axis of Vzz holds 1.87 electrons, and the two across it 1.84 each on average; I6's p orbital along the axis of Vzz holds 1.87 electrons, and the two across it 1.84 each on average. These counts move charge from anions to cations, so they compare only between sites with like neighbours, and to about 0.03 electron. In our tests an imbalance of under 0.2 electron followed the gradient poorly.", "At Cd3, Vzz is under 0.005 in size, and is counted as zero."]}, "run_times": {"this_property": ["r²SCAN+rVV10 single point with electric field gradients (9 atoms, 162 k-points): 33 s on 4 vCPUs (AMD EPYC).", "r²SCAN+rVV10 single point (9 atoms, 162 k-points): 48 s on 4 vCPUs (AMD EPYC).", "Together these used 5.4 vCPU-minutes."]}}